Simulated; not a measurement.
{"formula": "SnB2O3F2", "space_group": "P31m", "property": "large polarons", "method": {"name": "r²SCAN, by Fröhlich's model and Feynman's solution of it, from the band masses, the Born charges and the vibrations at Γ", "program": "dft", "known_error": "In our tests on six simple semiconductors and halides, the electrons' coupling lay within 20% of the value that follows from measurements in five (listed by Devreese, arXiv:cond-mat/0004497) and was half of it in CuCl (whose measured phonon we took from memory), and holes, edges of d or f bands and compounds of Pb, Bi or Po weren't tested."}, "notes": ["Spin–orbit coupling is left out. Where the edge is made of the p, d or f levels of Sn, it can change a mass severalfold, and the other values change with the mass.", "Masses are in electron masses, at the polar phonons' energy from each band edge, and α is the Fröhlich coupling. The model leaves out short-range forces, which can trap a carrier whatever its α.", "Here k is in the reciprocal vectors of the cell that is given.", "The remaining notes are on the crystal's structure and ground state.", "The gap in r²SCAN is typically 20 to 30% too narrow, by our tests."], "structure": {"cell": {"a": 4.509, "c": 4.78}, "sites": [["Sn", "1a", 0, 0, 0], ["B", "2b", "1/3", "2/3", 0.3987], ["O", "3c", 0.3941, 0, 0.2948], ["F", "2b", "1/3", "2/3", 0.6945]], "relaxed_in": "r²SCAN", "starting_structure": "a calculated one from the Open Quantum Materials Database"}, "values": {"electron_frohlich_coupling": 3.91, "electron_polaron_binding_meV": 234, "electron_polaron_mass_m_e": 2.9, "hole_frohlich_coupling": 4.74, "hole_polaron_binding_meV": 287, "hole_polaron_mass_m_e": 6.5, "mean_longitudinal_polar_phonon_meV": 57}, "ground_state": {"method": "r²SCAN", "program": "dft", "energy_above_hull_meV_per_atom": 0, "magnetic_order": "none"}, "notes_on_the_results": {"notes": ["ε∞ is 3.26 and ε₀ is 10.8, and 1/ε∞ − 1/ε₀, as a mean over directions, is 0.213. The longitudinal polar modes that screen most lie between 22 and 145 meV. One mean stands for them only roughly.", "Electrons, at M: the conductivity mass is 1.2, and α uses ⟨√m⟩² = 1.2. Summed over the polar modes, α is 3.91, and with a mean phonon of 57 meV the length √(ħ/2mω) is 7.6 Å. The polaron is bound by 234 meV, and its mass is 2.9.", "Holes, at a point near k = (0.67, −0.33, 0.15): the conductivity mass is 1.6, and α uses ⟨√m⟩² = 1.7. Summed over the polar modes, α is 4.74, and with a mean phonon of 57 meV the length √(ħ/2mω) is 6.3 Å. The polaron is bound by 287 meV, and its mass is 6.5. Another valley, 0.11 eV further from the gap, is left out."]}, "run_times": {"this_property": ["r²SCAN DFPT Γ-point phonons, permittivity and Born charges with their ground state (8 atoms, 5×5×5 k-mesh): 27 s on 16 vCPUs (AMD EPYC).", "r²SCAN single point with band energies, 6 runs (8 atoms, 5×5×5 k-mesh): from 2 s (bands at 9 k-points) to 6 s (bands at 98 k-points) on 4 vCPUs (AMD EPYC), summing to 21 s.", "Together these used 8.6 vCPU-minutes."]}}